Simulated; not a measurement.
{"formula": "Tb2ZrS5", "space_group": "Pnma", "property": "electric field gradients and quadrupole couplings", "method": {"name": "r²SCAN", "program": "our DFT code", "known_error": "In our tests on 74 crystals, 83 quadrupole couplings of various elements lay typically 10% from the measured ones, and within 25% four times in five, though small ones can be far off."}, "notes": ["The gradients are for atoms at rest. Vzz is the tensor's principal value of largest size. A coupling is the size of eQVzz/h, for the isotope's tabulated quadrupole moment Q (Stone, IAEA, INDC(NDS)-0833, 2021). A site's number counts its element's sites in the structure's order.", "Any hyperfine field from the 4f moments of Tb is left out.", "The remaining notes are on the crystal's structure and ground state.", "Tb is calculated as trivalent, with its 4f electrons held in the core, so their moment and levels are left out. Its PAW file is pslibrary's, regenerated with an added f projector that was set by agreement with VASP.", "The gap in r²SCAN is typically 20 to 30% too narrow, by our tests."], "caution": "Some of these results are doubtful; see the notes after them.", "structure": {"cell": {"a": 11.595, "b": 7.769, "c": 7.273}, "sites": [["Tb", "8d", 0.1787, 0.0024, 0.0218], ["Zr", "4c", 0.4938, 0.25, 0.0773], ["S", "4c", 0.208, 0.25, 0.3095], ["S", "4c", 0.318, 0.25, 0.8316], ["S", "4c", 0.4969, 0.25, 0.4488], ["S", "8d", 0.0941, 0.0366, 0.6604]], "relaxed_in": "r²SCAN", "starting_structure": "a calculated one from the Materials Project"}, "values": {"sites": {"Tb": {"Vzz_1e21_V_per_m2": null}, "Zr": {"Vzz_1e21_V_per_m2": -4.44, "asymmetry": 0.97, "isotope": "91Zr", "quadrupole_coupling_size_MHz": 18.9, "highest_NQR_line_MHz": 5.03}, "S1": {"Vzz_1e21_V_per_m2": 1.97, "asymmetry": 0.46, "Vzz_axis": "along b", "isotope": "33S", "quadrupole_coupling_size_MHz": 3.3, "highest_NQR_line_MHz": 1.71}, "S2": {"Vzz_1e21_V_per_m2": -1.2, "asymmetry": 0.94, "Vzz_axis": "at 37° to its shortest bond (to Zr)", "isotope": "33S", "quadrupole_coupling_size_MHz": 2.01, "highest_NQR_line_MHz": 1.15}, "S3": {"Vzz_1e21_V_per_m2": 0.7, "asymmetry": 0.95, "Vzz_axis": "at 58° to its shortest bond (to Zr)", "isotope": "33S", "quadrupole_coupling_size_MHz": 1.17, "highest_NQR_line_MHz": 0.666}, "S4": {"Vzz_1e21_V_per_m2": 2.41, "asymmetry": 0.5, "Vzz_axis": "at 89° to its shortest bond (to Zr)", "isotope": "33S", "quadrupole_coupling_size_MHz": 4.05, "highest_NQR_line_MHz": 2.11}}}, "ground_state": {"method": "r²SCAN", "program": "our DFT code", "energy_above_hull_meV_per_atom": 0, "magnetic_order_without_4f_moments": "none"}, "notes_on_the_results": {"notes": ["In 10²¹ V/m², Vzz comes out as +7.35 (asymmetry 0.67) at Tb. That isn't given as a value, since the 4f electrons are frozen as a round shell, which leaves out their own gradient.", "By Löwdin's projections, S1's p orbital along the axis of Vzz holds 1.57 electrons, and the two across it 1.59 each on average; S2's p orbital along the axis of Vzz holds 1.60 electrons, and the two across it 1.59 each on average; S4's p orbital along the axis of Vzz holds 1.55 electrons, and the two across it 1.58 each on average. These counts move charge from anions to cations, so they compare only between sites with like neighbours, and to about 0.03 electron. In our tests an imbalance of under 0.2 electron followed the gradient poorly.", "Where the asymmetry is near 1, Vzz's sign and axis say little."]}, "run_times": {"this_property": ["Our DFT code, r²SCAN single point with electric field gradients (32 atoms, 72 k-points): 12 s on 16 vCPUs (AMD EPYC).", "Our DFT code, r²SCAN single point (32 atoms, 72 k-points): 24 s on 16 vCPUs (AMD EPYC).", "Together these used 9.6 vCPU-minutes."]}}